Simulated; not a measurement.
{"formula": "CoBr2", "space_group": "P-3m1", "property": "relaxed structure and ground state", "method": {"name": "optB86b-vdW", "program": "VASP 6.6.1", "in_general": "The crystal is relaxed with density functional theory in VASP, a plane-wave PAW code, using optB86b-vdW, a nonlocal van der Waals functional, with spin. DFT starts from a learned potential's guess (PET-MAD or PET-OMat) where that lies near the starting structure, and from the starting structure too where the guess goes far. A few collinear magnetic orders are tried wherever a moment survives, and the relaxation keeps the starting symmetry unless such an order lowers it. All this is at 0 K, for perfectly ordered crystals, without zero-point energy, spin–orbit coupling or a Hubbard U. VASP gives the energies, forces and stresses, and our own optimiser moves the atoms and the cell, with the stress corrected for the finite cutoff.", "caveats": ["This functional's exchange is a GGA's, which makes a magnetic insulator's gap far too narrow, or closes it. In our test rev-vdW-DF2 gave NiCl₂ 1.0 eV, where HSE06 gave 4.2."]}, "notes": ["This functional's exchange is a GGA's, which makes a magnetic insulator's gap far too narrow, or closes it. In our test rev-vdW-DF2 gave NiCl₂ 1.0 eV, where HSE06 gave 4.2."], "structure": {"cell": {"a": 3.688, "c": 6.007}, "sites": [["Co", "1a", 0, 0, 0], ["Br", "2d", "1/3", "2/3", 0.2391]], "relaxed_in": "optB86b-vdW", "starting_structure": "a calculated one from the Materials Project", "before_relaxation": {"space_group": "P-3m1", "cell": {"a": 3.743, "c": 6.413}, "sites": [["Co", "1a", 0, 0, 0], ["Br", "2d", "1/3", "2/3", 0.222]]}}, "values": {"volume_Å3_per_atom": 23.58, "density_g_per_cm3": 5.13, "formation_energy_eV_per_atom": -0.284, "band_gap_eV": 0.2, "least_direct_gap_eV": 0.2, "magnetic_order": "antiferromagnetic", "net_spin_moment_μB_per_formula_unit": 0.0, "largest_atomic_spin_moment_μB": 2.43}, "measured": ["Measured at an unlisted temperature: a = 3.728 Å and c = 6.169 Å (Wilkinson et al., Physical Review, 1959; COD 9016149). The relaxed volume is 4.7% smaller. Only the cell is compared, since that entry's coordinates are uncertain."], "notes_on_the_results": {"notes": ["Relaxed CoBr₂: space group P-3m1, 3 atoms in the primitive cell, 23.58 Å³ per atom, 5.13 g/cm³", "Neighbours: Co has 6 Br at 2.57 Å [CoBr₆ octahedron]. Br has 3 Co at 2.57 Å. The shortest Co–Co distance is 3.69 Å.", "The strongest bonds, judged by their lengths, form layers, and the shortest contact between those is Br–Br at 3.79 Å.", "Formation energy: −0.284 eV per atom, from ferromagnetic hcp Co (space group P6_3/mmc) and solid Br₂ (space group Cmce).", "Magnetism: antiferromagnetic, with no net moment. Spins are parallel out to 3.69 Å, and opposed in all of the Co–Co pairs at 6.01 Å and in none at 6.39 Å. The spins form alternating (001) layers, 6.0 Å apart. The moments within atomic spheres, whose radii are about 0.4 of each atom's shortest bond and so grow with it, are Co ±2.43, Br ±0.18 μB.", "This is the lowest state found from seven collinear starts. On the structure relaxed from parallel spins, rougher runs with fewer k-points give the states these energies in meV per Co, by the share of Co–Co pairs that are opposed: this order (none at 3.69 Å, all at 6.07 Å and none at 6.40 Å), −11.4; 2/3 at 3.69 Å, all at 6.07 Å and 1/3 at 6.40 Å, −0.4; parallel, 0; 2/3 at 3.69 Å, none at 6.07 Å and 1/3 at 6.40 Å, +0.6. With each relaxed and with the full k-points, this state lies 12.3 meV per Co below parallel spins. The list leaves out further states, from +6.5 up.", "Band gap (optB86b-vdW): 0.20 eV, direct. That is in the zone of the magnetic cell, which is twice as large as the crystal's primitive cell and folds its bands."]}, "run_times": {"this_calculation": ["VASP, optB86b-vdW single point, 10 runs: from 18 s (3 atoms, 144 k-points, light settings) to 2.5 min (12 atoms, 48 k-points, spin-polarised, light settings) on 16 vCPUs, summing to 9.8 min.", "The learned potential PET-OMat, finite-difference Hessian to precondition DFT's relaxation, 6 runs: from 8 s (3 atoms) to 12 s (12 atoms) on 4 vCPUs (AMD EPYC), summing to 60 s.", "VASP, optB86b-vdW relaxation, 7 runs (spin-polarised): from 96 s (3 atoms, 196 k-points, 3 steps) to 16 min (12 atoms, 96 k-points, 3 steps) on 16 vCPUs, summing to 45 min.", "VASP, optB86b-vdW single point with band energies (6 atoms, 192 k-points, bands at 152 k-points, spin-polarised): 2.3 min on 16 vCPUs (AMD EPYC).", "Together these used 15 vCPU-hours."]}}